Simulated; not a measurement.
{"formula": "EuH2", "space_group": "Pnma", "property": "phonon spectrum", "method": {"name": "harmonic phonons by finite displacements in r²SCAN", "program": "The DFT code for the forces and phonopy 4.13 for the interpolation, with our own scripts for the force constants and sums", "known_error": "In our tests of r²SCAN on magnetic insulators, mostly with a U, the highest optical frequency at Γ, without any longitudinal shift, was typically 1% from the measured one and at worst 35% (17 crystals), and the entropy, which lacks the spins' part, up to 22% too low (4)."}, "notes": ["The force constants are from frozen waves at 10 distinct wavevectors, on a superlattice that is at least 12 Å across.", "The LO–TO splitting is from Born charges and ε∞ found by perturbation theory with PBEsol+U, on the crystal as relaxed in PBEsol+U, with a U of 8.8 eV on Eu, so the longitudinal modes and the highest frequency are less sure than the rest.", "The optical frequencies at Γ are without the shift of the longitudinal modes.", "The sums over the modes are given whether or not the crystal survives to each temperature, and leave out anharmonicity, thermal expansion and the spins' part.", "An instability between the calculated wavevectors could be missed, as could a weak one to a uniform strain.", "The Debye temperature is that of a Debye spectrum with the same mean frequency, and can lie far from the usual one, which rests on the sound waves.", "The dispersion's lines are in the reciprocal axes of the conventional cell, and run from Γ up to the wave that doubles the primitive cell. A point with * is interpolated, which is least sure for the lowest branches, and can make a real mode imaginary. At ζ = 0 the longitudinal modes have their shift for that direction.", "Wavevectors q are in the reciprocal axes of the conventional cell.", "The remaining notes are on the crystal's structure and ground state.", "r²SCAN can make the volume of a compound of divalent Eu 5% too small.", "r²SCAN puts europium's filled 4f states too high, so the real gap may be much wider than r²SCAN's.", "r²SCAN can choose the wrong magnetic order, or give one to a crystal that really has none."], "caution": "The crystal's structure or ground state is in some doubt; see the notes after the results.", "structure": {"cell": {"a": 6.109, "b": 3.709, "c": 7.076}, "sites": [["Eu", "4c", 0.2418, 0.25, 0.115], ["H", "4c", 0.3568, 0.25, 0.4309], ["H", "4c", 0.4687, 0.25, 0.82]], "relaxed_in": "r²SCAN", "starting_structure": "a measured one, of the deuterated compound, from the Crystallography Open Database"}, "values": {"has_imaginary_modes": false, "highest_frequency_cm-1": 1125, "optical_frequencies_at_gamma_cm-1": [64, 75, 76, 91, 93, 100, 113, 116, 130, 601, 608, 638, 646, 661, 667, 690, 703, 715, 726, 751, 791, 842, 892, 914, 923, 933, 976, 977, 1006, 1016, 1038, 1046, 1067], "highest_longitudinal_frequency_at_gamma_cm-1": 1125, "frequencies_at_zone_boundary_cm-1": {"q = (0, 0, 1/2)": [45, 45, 52, 52, 81, 81, 83, 83, 100, 100, 123, 123, 629, 629, 642, 642, 685, 685, 701, 701, 721, 721, 785, 785, 864, 864, 905, 905, 956, 956, 991, 991, 1036, 1036, 1074, 1074], "q = (1/2, 0, 0)": [53, 53, 54, 54, 76, 76, 80, 80, 91, 91, 130, 130, 611, 611, 635, 635, 685, 685, 687, 687, 719, 719, 810, 810, 887, 887, 923, 923, 948, 948, 1001, 1001, 1021, 1021, 1069, 1069], "q = (1/2, 0, 1/2)": [63, 63, 64, 64, 72, 72, 77, 77, 108, 108, 112, 112, 630, 630, 642, 642, 665, 665, 678, 678, 737, 737, 793, 793, 888, 888, 903, 903, 956, 956, 994, 994, 1038, 1038, 1070, 1070], "q = (0, 1/2, 1/2)": [69, 69, 77, 77, 93, 93, 106, 106, 113, 113, 130, 130, 616, 616, 630, 630, 655, 655, 730, 730, 732, 732, 750, 750, 863, 863, 878, 878, 977, 977, 1020, 1020, 1024, 1024, 1042, 1042], "q = (1/2, 1/2, 0)": [70, 70, 70, 70, 100, 100, 100, 100, 122, 122, 122, 122, 631, 631, 631, 631, 663, 663, 663, 663, 736, 736, 736, 736, 890, 890, 890, 890, 990, 990, 990, 990, 1042, 1042, 1042, 1042], "q = (1/2, 1/2, 1/2)": [77, 77, 77, 77, 88, 88, 88, 88, 127, 127, 127, 127, 626, 626, 626, 626, 663, 663, 663, 663, 738, 738, 738, 738, 892, 892, 892, 892, 995, 995, 995, 995, 1039, 1039, 1039, 1039], "q = (0, 1/2, 0)": [77, 77, 81, 81, 89, 89, 102, 102, 119, 119, 122, 122, 625, 625, 638, 638, 659, 659, 707, 707, 742, 742, 747, 747, 868, 868, 872, 872, 979, 979, 1010, 1010, 1021, 1021, 1049, 1049]}, "dispersion_cm-1": {"(ζ, 0, 0)": {"ζ = 0": [0, 0, 0, 64, 75, 76, 91, 93, 100, 113, 117, 130, 601, 632, 638, 646, 661, 667, 703, 715, 726, 751, 791, 798, 892, 914, 923, 933, 966, 976, 977, 1006, 1016, 1038, 1046, 1071], "ζ = 1/4*": [29, 30, 44, 67, 70, 72, 83, 88, 90, 114, 125, 128, 603, 625, 636, 642, 669, 673, 698, 709, 714, 737, 804, 805, 876, 915, 923, 937, 943, 961, 991, 1005, 1018, 1029, 1058, 1072], "ζ = 1/2": [53, 53, 54, 54, 76, 76, 80, 80, 91, 91, 130, 130, 611, 611, 635, 635, 685, 685, 687, 687, 719, 719, 810, 810, 887, 887, 923, 923, 948, 948, 1001, 1001, 1021, 1021, 1069, 1069]}, "(0, ζ, 0)": {"ζ = 0": [0, 0, 0, 64, 75, 76, 91, 93, 100, 113, 116, 130, 601, 608, 646, 661, 667, 690, 703, 715, 726, 751, 791, 818, 842, 892, 914, 923, 933, 976, 1006, 1016, 1038, 1046, 1056, 1067], "ζ = 1/4*": [46, 49, 70, 86, 88, 92, 97, 101, 104, 107, 114, 126, 608, 612, 646, 652, 673, 675, 707, 716, 721, 748, 763, 773, 850, 873, 882, 901, 958, 989, 1004, 1017, 1020, 1040, 1047, 1048], "ζ = 1/2": [77, 77, 81, 81, 89, 89, 102, 102, 119, 119, 122, 122, 625, 625, 638, 638, 659, 659, 707, 707, 742, 742, 747, 747, 868, 868, 872, 872, 979, 979, 1010, 1010, 1021, 1021, 1049, 1049]}, "(0, 0, ζ)": {"ζ = 0": [0, 0, 0, 64, 75, 76, 91, 93, 100, 113, 116, 130, 608, 638, 646, 661, 667, 690, 703, 715, 725, 726, 791, 816, 842, 892, 914, 923, 933, 976, 977, 1006, 1016, 1046, 1067, 1125], "ζ = 1/4*": [23, 27, 43, 60, 76, 78, 84, 89, 105, 112, 112, 129, 614, 638, 648, 650, 670, 694, 698, 710, 722, 727, 785, 802, 847, 895, 895, 917, 940, 971, 980, 1002, 1023, 1044, 1064, 1106], "ζ = 1/2": [45, 45, 52, 52, 81, 81, 83, 83, 100, 100, 123, 123, 629, 629, 642, 642, 685, 685, 701, 701, 721, 721, 785, 785, 864, 864, 905, 905, 956, 956, 991, 991, 1036, 1036, 1074, 1074]}}, "density_of_states": {"bin_width_cm-1": 100, "percent_of_modes": [22, 12, 0, 0, 0, 0, 20, 13, 9, 10, 15, 0]}, "mean_frequency_cm-1": 583, "mean_frequency_by_element_cm-1": {"Eu": 93, "H": 828}, "debye_temperature_of_the_mean_frequency_K": 1118, "widest_gap_cm-1": 470, "branch_groups": [{"branches": 12, "range_cm-1": [0, 131], "kinetic_energy_percent": {"Eu": 100}}, {"branches": 12, "range_cm-1": [601, 818], "kinetic_energy_percent": {"H": 100}}, {"branches": 12, "range_cm-1": [842, 1125], "kinetic_energy_percent": {"H": 100}}], "zero_point_energy_meV_per_atom": 108.4, "vibrational_free_energy_meV_per_atom": {"50 K": 108, "100 K": 105, "200 K": 95, "298 K": 79, "600 K": 5, "1000 K": -142}, "vibrational_entropy_J_per_K_mol_atoms": {"50 K": 2.8, "100 K": 7.1, "200 K": 12.9, "298 K": 17.5, "600 K": 29.5, "1000 K": 40.7}, "isochoric_heat_capacity_J_per_K_mol_atoms": {"50 K": 4.9, "100 K": 7.3, "200 K": 9.9, "298 K": 13.5, "600 K": 20.3, "1000 K": 23.0}, "isochoric_specific_heat_at_298_K_J_per_g_K": 0.263, "mean_on_site_force_constant_N_per_m": {"Eu": 103, "H": 42}, "rms_displacement_along_one_axis_at_298_K_Å": {"Eu": 0.092, "H": 0.163}, "rms_displacement_along_one_axis_at_0_K_Å": {"Eu": 0.037, "H": 0.146}, "rms_displacement_by_axis_at_298_K_Å": {"Eu": {"a": 0.094, "b": 0.091, "c": 0.093}, "H": {"a": 0.165, "b": 0.162, "c": 0.161}}}, "ground_state": {"method": "r²SCAN", "program": "dft", "energy_above_hull_meV_per_atom": 0, "magnetic_order": "ferromagnetic"}, "notes_on_the_results": {"notes": ["The zone's boundary is listed only where a wave doubles the cell. The softest mode there has 99% of its kinetic energy on Eu, and moves the atoms mostly along b. Eu moves furthest.", "The forces are those of its calculated ferromagnetic order at 0 K.", "The remaining notes are on the crystal's structure and ground state.", "Its volume ends 6% smaller than in the measured structure from which it began, which is beyond the usual error.", "Learned potentials relaxed some other structures of this formula and put them higher, and DFT didn't calculate them, so one may still be lower."]}, "run_times": {"this_property": ["r²SCAN single point, 69 runs (spin-polarised): from 21 s (12 atoms, 384 k-points) to 9.1 min (48 atoms, 96 k-points) on 16 vCPUs, summing to 2.6 h.", "PBEsol+U single point, 2 runs (12 atoms, spin-polarised): 9 s (60 k-points) and 20 s (240 k-points) on 4 vCPUs (AMD EPYC).", "PBEsol+U relaxation (12 atoms, 60 k-points, spin-polarised, 5 steps): 20 s on 4 vCPUs (AMD EPYC).", "PBEsol+U single point with band energies (12 atoms, 240 k-points, bands at 87 k-points, spin-polarised): 10 s on 16 vCPUs (AMD EPYC).", "PBEsol+U single point with band energies, 3 runs (12 atoms, 240 k-points, spin-polarised): from 14 s (bands at 7 k-points) to 19 s (bands at 17 k-points) on 4 vCPUs (AMD EPYC), summing to 48 s.", "PBEsol+U DFPT permittivity and Born charges with their ground state (12 atoms, 90 k-points, further k-points of its own for the field's response, spin-polarised): 24 s on 16 vCPUs (AMD EPYC).", "phonopy, phonon spectrum and thermal properties from given force constants (12 atoms): 3 s on 4 vCPUs (AMD EPYC).", "phonopy, phonon density of states from given force constants (12 atoms): 3 s on 4 vCPUs (AMD EPYC).", "phonopy, phonon dispersion from given force constants (12 atoms): 2 s on 4 vCPUs (AMD EPYC).", "Together these used 42 vCPU-hours."]}}